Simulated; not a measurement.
{"formula": "Ca3AlSb3", "space_group": "Cmce", "property": "orbital make-up of the electronic states", "method": {"name": "r²SCAN+rVV10, with Löwdin's projections of the states", "program": "our DFT code", "known_error": "In our tests on 61 crystals, our DFT code and VASP agreed within 0.05 eV on a centre and 1 point on a share nine times in ten, but another choice of orbitals often changes a share by 10 to 60% of itself, and typically moves a centre by 0.1 eV, or by 0.3 for an early metal's d and 0.7 for a metal's p."}, "notes": ["Our DFT code projects the states on free atoms' orbitals, made orthogonal by Löwdin's method, and our own script averages over energy, so counts and shares are approximate.", "A shell's centre is the mean energy of the middle 80% of its filled states, over all its element's atoms, and its marks are the means around their 10% and 90% points. Its count includes its share of the bonds, so a formally empty shell has one too.", "Energies are from the valence-band top, and states are counted down to −17 eV. A shell may have gaps between its marks, so its centre is a mean and needn't be a level. Weight in a distant band can pull a mark far out, and the centre too.", "The shares of the highest filled and the lowest empty state are means over any states that are degenerate with them. Those within 0.3 eV can differ, since a flatter band nearby can outweigh that state.", "The rest of the states lies in shells that aren't named, such as most elements' outer s, or in no orbital, as between the atoms. Most metals' empty p shells aren't projected on, so their neighbours' counts and shares take in part of that weight.", "The empty d shell of Ca is projected on for the shares, and not for the counts.", "The d shell of Ca is wide enough to take in part of the neighbours' states, so its weight in the filled states can be too high.", "These states are calculated without spin–orbit coupling, which would split Sb 5p.", "The remaining notes are on the crystal's structure and ground state.", "Without spin–orbit coupling, a narrow gap in r²SCAN+rVV10 of a compound of Sb, Te, Hg or Tl can be too wide as well as too narrow.", "With spin–orbit coupling a gap in r²SCAN+rVV10 is usually too narrow, so it needn't be nearer the real one than the gap without."], "caution": "The crystal's structure or ground state is in some doubt; see the notes after the results.", "structure": {"cell": {"a": 19.659, "b": 6.63, "c": 12.959}, "sites": [["Ca", "8f", 0, 0.1926, 0.1452], ["Ca", "16g", 0.1772, 0.2002, 0.8707], ["Al", "8d", 0.413, 0, 0], ["Sb", "8f", 0, 0.2222, 0.3875], ["Sb", "16g", 0.162, 0.2225, 0.6253]], "relaxed_in": "r²SCAN+rVV10", "starting_structure": "a calculated one from the Alexandria database"}, "values": {"filled_shells": {"Al 3p": {"electrons_per_atom": 2.2, "centre_eV": null, "lower_mark_eV": null, "upper_mark_eV": -1.8}, "Sb 5s": {"electrons_per_atom": 1.7, "centre_eV": -8.73, "lower_mark_eV": -9.9, "upper_mark_eV": -5.5}, "Sb 5p": {"electrons_per_atom": 4.5, "centre_eV": -1.76, "lower_mark_eV": -3.9, "upper_mark_eV": -0.6}}, "shares_within_0.3_eV_of_the_valence_band_top_percent": {"Sb 5p": 85, "Ca 3d": 11, "Al 3p": 1, "the rest": 3}, "shares_within_0.3_eV_of_the_conduction_band_bottom_percent": {"Ca 3d": 59, "Sb 5p": 16, "Al 3p": 3, "Sb 5s": 1, "the rest": 21}, "shares_of_the_highest_filled_state_percent": {"Sb 5p": 87, "Ca 3d": 7, "Al 3p": 1, "Sb 5s": 1, "the rest": 5}, "shares_of_the_lowest_empty_state_percent": {"Ca 3d": 61, "Sb 5p": 15, "Sb 5s": 1, "the rest": 22}}, "ground_state": {"method": "r²SCAN+rVV10", "program": "our DFT code", "energy_above_hull_meV_per_atom": 26, "magnetic_order": "none"}, "notes_on_the_results": {"notes": ["Part of Al 3p lies far down, among the s bands, which pull its lower mark down to −9.1 eV, and can pull its centre too, which comes out at −4.54 eV, so neither is given as a value.", "The remaining notes are on the crystal's structure and ground state.", "The crystal lies 26 meV per atom above another structure of this formula, one from the Materials Project in space group Pnma.", "The ground state's band edges weren't searched for again with spin–orbit coupling, so its gap with that may be too wide."]}, "run_times": {"this_property": ["Our DFT code, r²SCAN+rVV10 single point with density of states, 2 runs (28 atoms, 75 k-points, 405-point k-mesh for the density of states): 78 s each on 16 vCPUs (AMD EPYC).", "Of these, the runs added for the analysis of the shells (methods run: r²SCAN+rVV10) used 21 vCPU-minutes.", "Of these, the runs added for the analysis of the band edges (methods run: r²SCAN+rVV10) used 21 vCPU-minutes.", "A calculation may also rest on runs that weren't added for it."]}}